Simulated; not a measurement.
{"formula": "Ba5PbP2", "space_group": "I4/mcm", "property": "relaxed structure and formation energy", "method": {"name": "r²SCAN+rVV10", "program": "dft"}, "notes": ["A learned potential took the relaxation's first steps, and DFT finished it. No distortion of lower symmetry was looked for, except any that an order of spins or orbitals brings, so the crystal may be unstable against one.", "The hull is built from a list of measured and predicted phases of these elements, in the same method. Most of those were relaxed by a learned potential and then loosely by DFT, which in a few left the potential's cell as it was.", "Without spin–orbit coupling, which lowers free atoms of Tl, Pb, Bi and Po, the cohesive energy is too high.", "A label such as Ba1 counts that element's sites, in the structure's order.", "The formation energy is relative to bcc Ba, fcc Pb and black P (measured enthalpies usually start from red P or else from white P, which lies higher).", "Our list of phases has no other structure of this formula, so none was compared.", "Without spin–orbit coupling, the gap in r²SCAN+rVV10 of a compound of Pb, Bi or Po can be far wider than the real one, as it is in PbTe and Bi₂Te₃."], "caution": "Some of these results are doubtful; see the notes after them.", "values": {"formation_energy_eV_per_atom": -1.072, "energy_above_hull_meV_per_atom": 0, "cohesive_energy_eV_per_atom": 3.74, "band_gap_eV": 0.08, "gap_is_direct": true, "least_direct_gap_eV": 0.08, "density_g_per_cm3": 5.19, "volume_Å3_per_atom": 38.22, "magnetic_order": "none", "formation_energy_with_spin_orbit_eV_per_atom": -1.08, "band_gap_with_spin_orbit_eV": 0.0, "states_at_fermi_level_with_spin_orbit_per_eV_per_atom": null, "dimensions_of_bonding": 3, "is_polar": false, "nearest_neighbours_Å": {"Ba–P": 3.11, "Ba–Pb": 3.83}, "neighbours": {"Ba1": "4 P at 3.32 Å, 8 Ba at 3.90 Å and 2 Pb at 3.96 Å", "Ba2": "3 P (1 at 3.11 and 2 at 3.43 Å) and 2 Pb at 3.83 Å", "Pb": "10 Ba (8 at 3.83 and 2 at 3.96 Å)", "P": "8 Ba (2 at 3.11, 2 at 3.32 and 4 at 3.43 Å)"}, "lowest_mixture_of_other_formulas": [{"formula": "Ba3P2", "space_group": "I-42d", "share_of_atoms": 0.625, "formation_energy_eV_per_atom": -1.259, "structure_is_from": "the Materials Project"}, {"formula": "Ba2Pb", "space_group": "Pnma", "share_of_atoms": 0.375, "formation_energy_eV_per_atom": -0.746, "structure_is_from": "the Materials Project"}], "energy_above_that_mixture_meV_per_atom": -6}, "structure": {"cell": {"a": 8.79, "c": 15.829}, "sites": [["Ba", "4c", 0, 0, 0], ["Ba", "16l", 0.1567, 0.6567, 0.1294], ["Pb", "4a", 0, 0, 0.25], ["P", "8h", 0.3445, 0.8445, 0]], "relaxed_in": "r²SCAN+rVV10", "before_relaxation": {"source": "a guess, made by putting other elements into another crystal's structure, and relaxing or resizing it with learned potentials", "space_group": "I4/mcm", "cell": {"a": 8.84, "c": 15.922}, "sites": [["Ba", "4c", 0, 0, 0], ["Ba", "16l", 0.1576, 0.6576, 0.1292], ["Pb", "4a", 0, 0, 0.25], ["P", "8h", 0.344, 0.844, 0]]}}, "notes_on_the_results": {"notes": ["The values with spin–orbit coupling rest on a further run, with no atom moved. All the others leave it out. Its states at the Fermi level have no value with spin–orbit coupling, since the mesh of k-points doesn't resolve so few.", "With a gap as narrow as this crystal's, r²SCAN+rVV10 can put the wrong valley lowest, as it does in Ge.", "Through its 4 P, Ba1 shares edges with 8 Ba, and corners with 12 Ba (Ba–P–Ba 137 to 139°). Through its 3 P, Ba2 shares a face with 1 Ba, edges with 4 Ba, and corners with 10 Ba (Ba–P–Ba 92 to 145°). That count leaves out Pb.", "The relaxed crystal is itself among the listed phases, one built by analogy with a form of Ba₅PbSi₂.", "No moments survive from a start with parallel spins.", "The band gap is direct, at the zone-boundary point k = (0, 0, 1). Here k is in the reciprocal axes of the conventional cell.", "With spin–orbit coupling any gap is at most 0.01 eV."], "on_the_method": {"known_error": "On compounds with a large volume per atom in our tests, it missed measured formation enthalpies by 0.06 eV per atom and volumes by 1.7% on average. Its competing phases and elements may have used any of our builds. Put on one zero, their energies agreed within 0.13 meV per atom in nine of ten, but about one magnetic run in fifty ended in another state."}}, "run_times": {"relaxation_and_ground_state": ["The learned potential PET-MAD, first guess at the structure, which DFT may not use (16 atoms): 11 s on 4 vCPUs (AMD EPYC).", "r²SCAN+rVV10 single point, 4 runs (16 atoms): from 19 s (3×3×3 k-mesh, light settings) to 36 s (16 k-points, spin-polarised) on 4 vCPUs (Intel Xeon), summing to 1.8 min.", "r²SCAN+rVV10 relaxation, 2 runs (16 atoms, 75 k-points): 7 s (2 steps) and 26 s (6 steps) on 16 vCPUs.", "r²SCAN+rVV10 single point with band energies, 2 runs (16 atoms, 36 k-points): 10 s (bands at 13 k-points) and 16 s (bands at 40 k-points) on 16 vCPUs (Intel Xeon).", "r²SCAN+rVV10+SOC single point with band energies (16 atoms, 3×3×3 k-mesh, bands at 9 k-points): 19 s on 16 vCPUs (Intel Xeon).", "r²SCAN+rVV10+SOC single point with density of states (16 atoms, 32 k-points, 256-point k-mesh for the density of states): 4.1 min on 16 vCPUs (Intel Xeon).", "Together these used 94 vCPU-minutes."]}}